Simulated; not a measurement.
{"formula": "K2MoOCl5", "space_group": "I4mm", "property": "effective masses", "method": {"name": "r²SCAN+U+rVV10 without spin–orbit coupling or phonons, as the bare bands' conductivity masses, averaged over each edge's carriers at 300 K", "program": "The DFT code and BoltzTraP2 26.3.1"}, "notes": ["A carrier's mass is the harmonic mean over directions.", "The distance to the next band is the least at one k-point, among the states within 0.1 eV of the edge.", "The masses are averaged over magnetic domains.", "The moments are held in their order, which a real crystal may have lost at 300 K. Another order, even of nearly the same energy, can halve or double a heavy mass.", "These masses can depend strongly on the U, and with the same U two codes differed by a quarter in one of our tests. Real carriers in such a crystal may hop as small polarons, which are left out.", "The remaining notes are on the crystal's structure and ground state.", "r²SCAN+U+rVV10 can choose the wrong magnetic order, or give one to a crystal that really has none.", "A U can give moments to a compound with one d electron that really has none, as it does the metal SrVO₃, and VO₂, whose ions really pair."], "caution": "Some of these results are doubtful; see the notes after them.", "values": {"electron_mass_mₑ": 4.1, "electron_masses_by_direction_mₑ": {"in the ab plane": 5.2, "along c": 3.0}, "electron_density_of_states_mass_mₑ": 4.9, "effective_density_of_conduction_states_at_300_K_per_cm3": 2.7e+20, "distance_to_the_next_conduction_band_of_its_spin_eV": 0.03, "hole_mass_mₑ": 1.6, "hole_masses_by_direction_mₑ": {"in the ab plane": 1.9, "along c": 1.1}, "hole_density_of_states_mass_mₑ": 4.7, "effective_density_of_valence_states_at_300_K_per_cm3": 2.6e+20, "distance_to_the_next_valence_band_of_its_spin_eV": 0.0}, "structure": {"cell": {"a": 6.956, "c": 9.193}, "sites": [["K", "4b", 0, 0.5, 0], ["Mo", "2a", 0, 0, 0.2275], ["O", "2a", 0, 0, 0.0444], ["Cl", "2a", 0, 0, 0.5002], ["Cl", "8c", 0.2438, 0.2438, 0.2523]], "relaxed_in": "r²SCAN+U+rVV10 (U = 2.7 eV on Mo)", "starting_structure": "a calculated one from the Alexandria database"}, "ground_state": {"method": "r²SCAN+U+rVV10", "program": "dft", "energy_above_hull_meV_per_atom": 22, "magnetic_order": "antiferromagnetic"}, "notes_on_the_results": {"notes": ["Two bands of one spin meet at the valence top, to within 5 meV.", "HSE06 puts a band edge in another valley, so the masses may differ from these.", "The magnetic cell is twice as large as the crystal's primitive cell. That folds the bands, so the next band can be the same one, brought from another wavevector.", "The remaining notes are on the crystal's structure and ground state.", "The crystal lies 22 meV per atom above another structure of this formula, a measured one (COD 1542178) in space group Pnma.", "The gap in r²SCAN+U+rVV10 may be too narrow, but a U on Mo or W can also open a gap in a crystal that is really a metal."], "on_the_method": {"known_error": "We have no test on magnets or on bands as narrow as its electrons', whose masses depend strongly on the functional and the U, and whose real carriers often hop as small polarons."}}, "run_times": {"this_property": ["r²SCAN+U+rVV10 single point with band energies, 7 runs (18 atoms, 96 k-points, spin-polarised): from 26 s (bands at 1 k-point) to 2.5 min (bands at 160 k-points) on 16 vCPUs (Intel Xeon), summing to 11 min.", "BoltzTraP2, band interpolation and Boltzmann transport (18 atoms, 16 bands, 433 irreducible k-points): 11 s on 4 vCPUs (Intel Xeon).", "Together these used 2.9 vCPU-hours."]}}